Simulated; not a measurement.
{"formula": "BiMn2O5", "space_group": "Pbam", "property": "the elastic constants, and the bulk, shear and Young's moduli", "method": {"name": "small strains, starting from the crystal as relaxed in PBE", "program": "our DFT code", "run_in": "PBE", "as_run": ["Our DFT code strained the relaxed crystal, in PBE."], "by_quantity": ["bulk modulus: PBE, Hill's mean"], "in_general": "The cell is strained slightly along each independent direction, its atoms are relaxed, and the elastic constants are read from the stresses, in the ground state's own method and magnetic order. The moduli are Hill's means for a dense polycrystal at 0 K. They say how a perfect crystal gives at first, and nothing of when it yields or breaks. Our DFT code, VASP or ABINIT gives the forces and stresses, and our own scripts fit the constants to them. Outside our DFT code they also relax the atoms, and they correct VASP's stress for its cutoff."}, "notes": ["Our DFT code strained the relaxed crystal, in PBE."], "values": {"bulk_modulus_in_GPa": 134, "shear_modulus_in_GPa": 68, "Young's_modulus_in_GPa": 175}, "structure": {"cell": {"a": 7.594, "b": 8.615, "c": 5.766}, "sites": [["Bi", "4g", 0.1563, 0.3319, 0], ["Mn", "4e", 0, 0, 0.261], ["Mn", "4h", 0.0976, 0.6472, 0.5], ["O", "4f", 0, 0.5, 0.2859], ["O", "4g", 0.1539, 0.0538, 0], ["O", "4h", 0.1474, 0.0709, 0.5], ["O", "8i", 0.1086, 0.7977, 0.255]], "relaxed_in": "PBE", "starting_structure": "a measured one from the Crystallography Open Database"}, "notes_on_the_results": {"notes": ["Elastic constants in GPa (atoms relaxed under strains of about 1%, x along a and y in the plane of a and b): C₁₁ = 154, C₁₂ = 99.7, C₁₃ = 78.0, C₂₂ = 285, C₂₃ = 109, C₃₃ = 257, C₄₄ = 74.2, C₅₅ = 71.3, C₆₆ = 65.1.", "A polycrystal, by Hill's mean: bulk modulus 134 GPa, shear modulus 68.0 GPa, Young's modulus 175 GPa, Poisson's ratio 0.28."]}, "run_times": {"this_calculation": ["Our DFT code, PBE relaxation in a fixed cell for the elastic constants, 7 runs (64 atoms, 105 k-points, spin-polarised): from 5.4 min (4 steps) to 30 min (6 steps) on 16 vCPUs, summing to 74 min."]}}